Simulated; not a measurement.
{"material": "amorphous SiO₂/largely crystalline HfO₂ with an oxide layer of 50% Ga and 50% Gd", "family": "dipole layers between amorphous silica and largely crystalline hafnia", "design": {"dopant": "Ga", "codopant": "Gd", "share": 50}, "added_cations_1e14_per_cm2": {"Ga": 3.63, "Gd": 3.63}, "method": "Learned potentials made this structure. NEP89 quenched the two films, and PET-MAD relaxed them, and then, with every mass set to 25 u, melted the middle of the stack at 5000 K, held it at 3200 K for 4.5 ps, cooled it to 1400 K in 9 ps and then to 100 K, and relaxed it. r²SCAN in VASP at 420 eV (PAW, Γ point, dipole correction) then relaxed it for up to 12 steps, towards 0.12 eV/Å. Atoms tagged 0 stayed where the potentials put them, and those tagged 2 moved as one body. A threshold shift is the vacuum step of a blank, which is the same stack with a layer of HfO₂, less this stack's. The learned potential is poor for open 4f shells, so it melted Y in place of Gd, and only the DFT relaxation tells the two apart. There Gd is trivalent, with its 4f electrons held in the core, so their levels are left out of the gap. Our DFT code has no PAW file of Eu, Gd or Yb with 4f in the core, so VASP calculated these cells. The undoped ones are our DFT code's.", "check_against_measurements": "This method missed its check: for six elements, differences between mean shifts were 0.32 V off, where 0.25 was allowed and predicting no change gives 0.44. That supports a large change's direction, and not its size. The other quantities are unchecked. No measured shift was compared for Ga. Measured with Gd alone, in other stacks: about −0.35 V from a cap of unknown dose, though +0.11 V without the gate's silicon overlayer (Caraveo-Frescas et al., Applied Physics Letters, 2012).", "limits": "There is no silicon channel, gate metal or fixed charge, and the layer was put at the interface by hand. The potentials have no explicit long-range electrostatics. PET-MAD's energies favour large dipoles more than r²SCAN's do, so it probably exaggerates differences between layers. The slab's free faces can set its gap. The melt's height is fixed by an assumed volume for each oxide, which the added thickness mostly repeats.", "note": "This is one small glass. Its step scatters from glass to glass by 0.6 to 1.2 V, depending on the layer, so only the mean of many is a prediction. A state's shares are of its weight inside VASP's PAW spheres, and another division would give other shares.", "zero_of_the_shifts": "The blank only adds HfO₂ to HfO₂, which should shift nothing, yet its vacuum step lies 0.26 ± 0.05 V from that of the stack with no layer, for an unknown cause. So the zero of these shifts is unsure by about that much, and those from the blank were mostly more negative than the measured ones. This layer's mean shift is negative from the blank and positive from the stack with no layer, so the calculation doesn't show which way it moves a threshold.", "threshold_shift_of_all_cells_V": {"mean": -0.247, "standard_error": 0.072, "cells": 127, "mean_from_the_stack_with_no_layer": 0.017}, "r2SCAN": {"vacuum_step_hafnia_less_silica_eV": -1.077, "slab_gap_eV": 4.322, "highest_filled_state_shares": {"O": 0.86, "Si": 0.0, "Hf": 0.08, "Gd": 0.06, "Ga": 0.0}, "lowest_empty_state_shares": {"O": 0.33, "Si": 0.05, "Hf": 0.36, "Gd": 0.1, "Ga": 0.16}, "threshold_shift_V": -0.613, "largest_force_left_eV_per_angstrom": 0.111, "dopants": {"Ga": {"effective_coordination_number": 4.12, "oxygen_bond_angstrom": 1.88, "share_of_its_oxygens_on_Si": 0.44, "share_of_its_oxygens_on_Hf": 0.62}, "Gd": {"effective_coordination_number": 5.83, "oxygen_bond_angstrom": 2.296, "share_of_its_oxygens_on_Si": 0.32, "share_of_its_oxygens_on_Hf": 0.79}}, "Si_O_Si_bridges": 41, "oxygens_on_one_Si": 13, "O_O_bonds": 0}, "structure_from_the_learned_potentials": {"cell_angstrom": [10.5, 10.5, 29.0], "elements": "O O O O O O O O O Si O O Si Si O Si Si Si O O O O O O O Si O O O O O Si O O O O O O O O O O Si Si Si O Si O O O Si O O O Si Si O O Si Si Si O Si O Si Si O O Si O Si Si O Hf O O O O O O O Hf Hf O O O Hf Hf O Hf O O O Hf Hf O Hf O O O Hf O O O O O O Hf O O O O Hf O O Hf O Hf Hf O O O O Hf O Hf O O O O O Hf O Hf Hf O Hf Hf O Hf O Hf O O O Gd O Gd Gd O Ga O Gd O Ga Ga O O O O O Ga O O", "tags": "10010001001010111010110111011000110111100011001000000010111011111011000022212112122111212112221111111212121121222111112212211211122222122122212211111111111111111111", "positions_angstrom": [[2.048, 2.966, 10.172], [7.977, 2.748, 6.968], [0.426, 9.484, 7.551], [3.008, 9.841, 12.909], [2.584, 2.646, 5.841], [4.185, 0.449, 6.302], [9.515, 9.741, 5.364], [1.607, 5.525, 10.004], [2.039, 4.202, 7.867], [7.746, 1.691, 8.164], [3.808, 1.933, 12.327], [6.371, 1.012, 7.707], [2.575, 1.529, 9.565], [0.568, 9.525, 5.924], [5.942, 6.491, 10.642], [5.346, 5.178, 9.826], [1.258, 4.206, 10.94], [9.56, 9.828, 8.338], [6.386, 2.154, 12.035], [1.297, 8.131, 5.427], [8.512, 6.222, 10.19], [4.175, 1.15, 9.514], [8.597, 4.931, 5.727], [10.137, 9.234, 12.562], [7.564, 2.163, 9.704], [5.034, 3.036, 12.221], [0.085, 3.268, 6.339], [7.691, 5.795, 12.583], [6.296, 10.489, 10.39], [8.351, 9.051, 7.583], [9.152, 0.88, 8.168], [5.559, 10.349, 6.96], [5.141, 3.839, 13.63], [7.841, 8.312, 11.564], [2.138, 6.81, 7.603], [2.019, 0.602, 10.83], [9.639, 9.398, 9.896], [9.879, 3.995, 14.062], [4.885, 4.052, 10.944], [9.245, 4.48, 8.311], [2.243, 1.184, 7.993], [7.773, 6.522, 7.678], [7.439, 6.757, 11.303], [2.644, 9.091, 14.403], [9.147, 3.828, 6.802], [1.614, 5.299, 5.544], [4.657, 4.362, 15.098], [8.038, 7.598, 5.341], [1.598, 0.23, 5.591], [6.657, 4.666, 8.938], [1.607, 3.85, 6.349], [4.051, 5.562, 8.861], [10.165, 6.702, 6.707], [6.602, 9.758, 5.82], [7.172, 1.227, 10.971], [1.216, 6.734, 6.268], [1.429, 9.879, 15.075], [5.12, 8.235, 12.752], [4.948, 10.194, 9.581], [2.69, 1.112, 6.424], [3.869, 8.528, 11.863], [1.902, 4.621, 12.443], [9.027, 9.454, 11.415], [4.023, 9.224, 10.454], [2.508, 0.959, 12.341], [8.066, 5.465, 8.858], [5.204, 5.895, 15.557], [8.42, 0.458, 11.644], [8.619, 6.443, 6.305], [5.19, 9.317, 8.192], [2.451, 5.576, 8.615], [8.099, 9.102, 5.971], [5.59, 3.878, 21.841], [4.12, 7.379, 23.229], [2.824, 2.132, 23.604], [1.938, 3.813, 17.994], [5.267, 9.128, 23.654], [9.462, 6.002, 19.145], [1.748, 9.061, 19.948], [8.12, 3.88, 21.651], [7.026, 5.69, 19.967], [6.706, 5.628, 22.132], [1.456, 2.131, 22.129], [4.204, 5.434, 19.318], [1.683, 5.605, 19.973], [3.053, 4.714, 14.982], [1.457, 9.13, 22.126], [3.295, 0.296, 19.501], [0.018, 2.128, 23.655], [8.427, 0.427, 19.525], [6.959, 9.217, 20.002], [2.825, 9.133, 23.601], [2.824, 5.634, 23.603], [4.12, 0.378, 23.231], [0.6, 5.426, 18.159], [4.749, 0.043, 18.075], [3.095, 3.795, 19.615], [10.377, 6.579, 13.088], [7.063, 2.094, 19.939], [0.787, 2.293, 16.0], [8.292, 9.721, 16.328], [2.87, 7.38, 21.644], [6.506, 9.69, 15.627], [5.265, 5.628, 23.654], [1.863, 7.619, 14.226], [8.074, 5.631, 23.608], [7.408, 0.375, 17.814], [0.56, 2.094, 18.255], [0.34, 3.881, 21.842], [1.708, 7.336, 17.947], [0.341, 7.381, 21.841], [0.018, 9.13, 23.654], [9.371, 7.38, 23.234], [9.356, 0.061, 14.873], [1.728, 2.112, 19.997], [8.343, 3.833, 19.465], [7.026, 7.727, 17.89], [1.07, 3.978, 14.937], [4.119, 3.878, 23.232], [8.12, 0.38, 21.65], [0.865, 5.552, 16.13], [8.076, 2.132, 23.609], [8.121, 7.379, 21.65], [10.138, 8.313, 14.343], [7.092, 3.876, 17.973], [6.707, 2.13, 22.134], [10.088, 8.501, 16.562], [4.261, 8.956, 19.923], [9.881, 3.797, 18.027], [2.87, 0.38, 21.645], [5.592, 0.38, 21.842], [9.373, 0.379, 23.233], [0.341, 0.38, 21.838], [1.455, 5.632, 22.128], [3.109, 7.332, 19.519], [5.267, 2.129, 23.659], [6.708, 9.13, 22.131], [0.593, 9.25, 18.17], [5.594, 7.379, 21.841], [9.37, 3.879, 23.236], [8.076, 9.132, 23.607], [8.172, 7.464, 19.58], [2.867, 3.88, 21.648], [0.017, 5.63, 23.657], [9.58, 2.088, 19.732], [2.993, 6.739, 16.127], [9.515, 9.022, 19.447], [6.1, 7.922, 14.616], [5.849, 1.968, 17.841], [4.247, 2.211, 19.359], [9.374, 5.009, 12.642], [2.767, 7.413, 11.66], [5.882, 5.69, 17.919], [1.902, 0.35, 18.038], [0.43, 0.934, 14.81], [1.644, 6.454, 12.63], [10.182, 4.109, 11.218], [4.366, 7.478, 17.822], [9.89, 0.419, 17.811], [8.3, 7.991, 14.796], [4.973, 3.411, 16.343], [5.587, 8.961, 18.51], [3.882, 8.637, 15.27], [1.428, 1.561, 13.363]]}, "structure_after_r2SCAN": {"cell_angstrom": [10.5, 10.5, 29.0], "elements": "O O O O O O O O O Si O O Si Si O Si Si Si O O O O O O O Si O O O O O Si O O O O O O O O O O Si Si Si O Si O O O Si O O O Si Si O O Si Si Si O Si O Si Si O O Si O Si Si O Hf O O O O O O O Hf Hf O O O Hf Hf O Hf O O O Hf Hf O Hf O O O Hf O O O O O O Hf O O O O Hf O O Hf O Hf Hf O O O O Hf O Hf O O O O O Hf O Hf Hf O Hf Hf O Hf O Hf O O O Gd O Gd Gd O Ga O Gd O Ga Ga O O O O O Ga O O", "tags": "10010001001010111010110111011000110111100011001000000010111011111011000022212112122111212112221111111212121121222111112212211211122222122122212211111111111111111111", "positions_angstrom": [[2.038, 2.921, 10.146], [7.977, 2.748, 6.968], [0.426, 9.484, 7.551], [3.014, 9.745, 12.816], [2.584, 2.646, 5.841], [4.185, 0.449, 6.302], [9.515, 9.741, 5.364], [1.6, 5.485, 10.011], [2.039, 4.202, 7.867], [7.746, 1.691, 8.164], [3.796, 1.844, 12.264], [6.371, 1.012, 7.707], [2.584, 1.496, 9.553], [0.568, 9.525, 5.924], [5.936, 6.458, 10.632], [5.339, 5.15, 9.816], [1.211, 4.127, 10.895], [9.56, 9.828, 8.338], [6.383, 2.03, 11.992], [1.297, 8.131, 5.427], [8.519, 6.213, 10.188], [4.194, 1.147, 9.514], [8.597, 4.931, 5.727], [10.238, 9.141, 12.488], [7.574, 2.129, 9.71], [5.042, 2.918, 12.127], [0.085, 3.268, 6.339], [7.646, 5.746, 12.563], [6.327, 10.414, 10.351], [8.351, 9.051, 7.583], [9.152, 0.88, 8.168], [5.559, 10.349, 6.96], [5.224, 3.699, 13.523], [7.873, 8.271, 11.586], [2.138, 6.81, 7.603], [1.997, 0.543, 10.771], [9.645, 9.35, 9.872], [9.866, 3.864, 13.955], [4.887, 3.971, 10.88], [9.245, 4.48, 8.311], [2.243, 1.184, 7.993], [7.773, 6.522, 7.678], [7.432, 6.733, 11.293], [2.685, 8.979, 14.308], [9.147, 3.828, 6.802], [1.614, 5.299, 5.544], [4.716, 4.212, 14.964], [8.038, 7.598, 5.341], [1.598, 0.23, 5.591], [6.657, 4.666, 8.938], [1.607, 3.85, 6.349], [4.051, 5.562, 8.861], [10.165, 6.702, 6.707], [6.602, 9.758, 5.82], [7.21, 1.139, 10.947], [1.216, 6.734, 6.268], [1.523, 9.784, 15.025], [5.221, 8.258, 12.577], [4.949, 10.182, 9.573], [2.69, 1.112, 6.424], [3.903, 8.471, 11.77], [1.835, 4.504, 12.418], [9.081, 9.392, 11.406], [3.972, 9.217, 10.385], [2.503, 0.861, 12.282], [8.066, 5.465, 8.858], [5.252, 5.751, 15.338], [8.46, 0.393, 11.631], [8.619, 6.443, 6.305], [5.19, 9.317, 8.192], [2.451, 5.576, 8.615], [8.099, 9.102, 5.971], [5.754, 3.618, 21.609], [4.284, 7.118, 22.996], [2.988, 1.871, 23.371], [2.073, 3.566, 17.784], [5.431, 8.868, 23.422], [9.642, 5.848, 18.896], [1.886, 8.818, 19.736], [8.283, 3.62, 21.419], [7.199, 5.442, 19.726], [6.87, 5.368, 21.9], [1.62, 1.871, 21.896], [4.346, 5.188, 19.077], [1.845, 5.345, 19.759], [3.112, 4.471, 14.84], [1.621, 8.87, 21.894], [3.426, 0.063, 19.289], [0.182, 1.868, 23.423], [8.596, 0.182, 19.34], [7.091, 8.94, 19.798], [2.989, 8.873, 23.369], [2.987, 5.374, 23.37], [4.284, 0.118, 22.999], [0.749, 5.19, 17.956], [4.849, -0.21, 17.859], [3.236, 3.555, 19.388], [10.365, 6.488, 12.938], [7.219, 1.844, 19.731], [0.788, 2.149, 15.855], [8.319, 9.362, 16.257], [3.034, 7.12, 21.412], [6.606, 9.533, 15.436], [5.429, 5.367, 23.422], [1.875, 7.523, 14.092], [8.238, 5.371, 23.376], [7.522, 0.082, 17.68], [0.696, 1.864, 18.068], [0.504, 3.621, 21.61], [1.855, 7.101, 17.775], [0.505, 7.12, 21.609], [0.182, 8.87, 23.422], [9.535, 7.12, 23.002], [9.409, -0.259, 14.798], [1.885, 1.872, 19.785], [8.49, 3.568, 19.271], [7.235, 7.569, 17.613], [1.119, 3.776, 14.696], [4.283, 3.617, 23.0], [8.284, 0.12, 21.417], [0.96, 5.322, 15.932], [8.24, 1.872, 23.377], [8.285, 7.119, 21.418], [10.195, 8.166, 14.268], [7.299, 3.6, 17.758], [6.871, 1.87, 21.902], [10.25, 8.235, 16.405], [4.383, 8.732, 19.743], [10.041, 3.579, 17.911], [3.034, 0.12, 21.413], [5.756, 0.12, 21.61], [9.536, 0.118, 23.0], [0.505, 0.12, 21.606], [1.619, 5.371, 21.896], [3.272, 7.093, 19.315], [5.43, 1.869, 23.426], [6.872, 8.869, 21.899], [0.73, 9.021, 17.994], [5.758, 7.119, 21.609], [9.534, 3.619, 23.003], [8.24, 8.872, 23.375], [8.317, 7.217, 19.356], [3.031, 3.62, 21.415], [0.181, 5.37, 23.424], [9.732, 1.835, 19.541], [3.068, 6.549, 15.936], [9.64, 8.79, 19.245], [6.187, 7.737, 14.415], [5.988, 1.716, 17.628], [4.384, 1.965, 19.149], [9.335, 4.92, 12.581], [2.89, 7.268, 11.609], [6.032, 5.403, 17.647], [2.029, 0.119, 17.845], [0.406, 0.749, 14.736], [1.634, 6.379, 12.486], [10.131, 4.026, 11.123], [4.529, 7.266, 17.636], [10.029, 0.179, 17.639], [8.386, 7.729, 14.736], [5.101, 3.361, 16.265], [5.721, 8.727, 18.323], [3.956, 8.472, 15.092], [1.427, 1.468, 13.309]]}, "run_times": ["melt and quench of 2 cells with the learned potential PET-MAD, 64 runs (164 atoms): 2,057 to 6,006 s each on 4 vCPUs (AMD EPYC, Intel Xeon).", "r²SCAN relaxation in VASP, 128 runs (164 atoms): 803 to 10,857 s each on 16 vCPUs (AMD EPYC, Intel Xeon).", "HSE06 single point in VASP, 4 runs (164 atoms): 1,574 to 2,315 s each on 16 vCPUs (AMD EPYC, Intel Xeon)."]}